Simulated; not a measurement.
{"formula": "Sr4AsS2", "space_group": "Cmcm", "property": "band gap", "method": {"name": "HSE06, without phonons or spin–orbit coupling", "program": "dft", "known_error": "We have no test on such magnets, and in our tests on 44 magnetic insulators of 3d metals HSE06 missed the measured gap by 0.7 eV on average."}, "notes": ["Whether the gap is direct is judged in the zone of the magnetic cell, which is twice as large as the crystal's primitive cell and folds its bands.", "The remaining notes are on the crystal's structure and ground state.", "r²SCAN+rVV10 can choose the wrong magnetic order, or give one to a crystal that really has none."], "structure": {"cell": {"a": 4.317, "b": 13.923, "c": 14.295}, "sites": [["Sr", "4a", 0, 0, 0], ["Sr", "4c", 0, 0.4516, 0.25], ["Sr", "8f", 0, 0.2721, 0.6255], ["As", "4c", 0, 0.1145, 0.25], ["S", "8f", 0, 0.3664, 0.057]], "relaxed_in": "r²SCAN+rVV10", "starting_structure": "a calculated one from the Alexandria database"}, "values": {"band_gap_eV": 0.64, "gap_type": "indirect, but nearly direct", "least_direct_gap_eV": 0.66}, "ground_state": {"method": "r²SCAN+rVV10", "program": "dft", "energy_above_hull_meV_per_atom": 71, "band_gap_eV": 0.39, "magnetic_order": "antiferromagnetic"}, "notes_on_the_results": {"notes": ["The remaining notes are on the crystal's structure and ground state.", "Each spin is spread over several atoms or lies between them. The spin density's absolute value adds up to 0.89 μB per formula unit, and the moments within atomic spheres, without their signs, to 0.16. The state that counts as parallel spins has a net moment of 1.00 μB per formula unit."]}, "run_times": {"this_property": ["HSE06 single point with band energies (28 atoms, 6 k-points, bands at 7 k-points, spin-polarised): 52 s on 32 vCPUs (Intel Xeon)."]}}